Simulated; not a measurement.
{"formula": "NaAlMo2O8", "space_group": "C2/c", "property": "infrared spectrum", "method": {"name": "r²SCAN, from the harmonic vibrations at Γ and the Born charges", "program": "dft", "known_error": "In our tests of r²SCAN on 200 measured infrared and Raman lines of 41 crystals, half of the frequencies were within 1.6% and nine in ten within 7%, soft ones worst, but no intensity was compared with a measurement."}, "notes": ["By symmetry, the optical modes are 16Ag + 17Bg, seen in Raman spectra alone; and 18Au + 18Bu, seen in infrared spectra alone.", "Only a few kinds of bond are examined in naming a mode's motion, so it may also stretch others.", "The lines are at their harmonic, transverse frequencies. Stability away from Γ wasn't calculated. Intensities are areas, averaged over directions and for a mole of the formula as it's written. A relative one has the largest as 100, and is null where symmetry forbids the line. Brackets give the direction of the field that is absorbed. Only the main shares of the kinetic energy are given.", "The remaining notes are on the crystal's structure and ground state.", "In a wide-gap oxide of Ti, V, Nb, Ta, Mo or W, the gap in r²SCAN is typically 0 to 15% below the measured edge of absorption, by our tests."], "structure": {"cell": {"a": 9.636, "b": 5.238, "c": 13.313, "beta": 90.49}, "sites": [["Na", "4e", 0, 0.0755, 0.25], ["Al", "4a", 0, 0, 0], ["Mo", "8f", 0.1736, 0.4655, 0.6189], ["O", "8f", 0.0731, 0.1769, 0.6126], ["O", "8f", 0.0952, 0.3001, 0.0426], ["O", "8f", 0.1518, 0.0903, 0.4202], ["O", "8f", 0.171, 0.4172, 0.2396]], "relaxed_in": "r²SCAN", "starting_structure": "a measured one from the Crystallography Open Database"}, "values": {"infrared_active_lines": 36, "strongest_line_cm-1": 895, "its_intensity_km_per_mol": 1595, "total_intensity_km_per_mol": 9154, "highest_polar_longitudinal_frequency_cm-1": 1012, "lines": [{"frequency_cm-1": 41, "symmetry": "Au (∥ b)", "relative_intensity": 0, "raman_active": false, "kinetic_energy": "Mo 56%, O 35%"}, {"frequency_cm-1": 51, "symmetry": "Bu (⊥ b)", "relative_intensity": 0, "raman_active": false, "kinetic_energy": "Mo 53%, O 34%"}, {"frequency_cm-1": 57, "symmetry": "Au (∥ b)", "relative_intensity": 0, "raman_active": false, "kinetic_energy": "Mo 56%, O 38%"}, {"frequency_cm-1": 76, "symmetry": "Bg", "relative_intensity": null, "raman_active": true, "kinetic_energy": "O 65%, Mo 29%"}, {"frequency_cm-1": 76, "symmetry": "Ag", "relative_intensity": null, "raman_active": true, "kinetic_energy": "O 49%, Mo 48%"}, {"frequency_cm-1": 91, "symmetry": "Ag", "relative_intensity": null, "raman_active": true, "kinetic_energy": "O 58%, Mo 32%"}, {"frequency_cm-1": 99, "symmetry": "Bg", "relative_intensity": null, "raman_active": true, "kinetic_energy": "Mo 40%, O 38%, Na 22%"}, {"frequency_cm-1": 107, "symmetry": "Bg", "relative_intensity": null, "raman_active": true, "kinetic_energy": "Na 42%, O 35%, Mo 23%"}, {"frequency_cm-1": 111, "symmetry": "Bu (⊥ b)", "relative_intensity": 4, "raman_active": false, "kinetic_energy": "Na 83%"}, {"frequency_cm-1": 119, "symmetry": "Ag", "relative_intensity": null, "raman_active": true, "kinetic_energy": "O 69%, Mo 30%"}, {"frequency_cm-1": 126, "symmetry": "Bg", "relative_intensity": null, "raman_active": true, "kinetic_energy": "O 59%, Na 26%"}, {"frequency_cm-1": 131, "symmetry": "Ag", "relative_intensity": null, "raman_active": true, "kinetic_energy": "O 62%, Mo 23%"}, {"frequency_cm-1": 151, "symmetry": "Bu (⊥ b)", "relative_intensity": 0, "raman_active": false, "kinetic_energy": "O 88%"}, {"frequency_cm-1": 160, "symmetry": "Au (∥ b)", "relative_intensity": 0, "raman_active": false, "kinetic_energy": "O 57%, Na 36%"}, {"frequency_cm-1": 163, "symmetry": "Bg", "relative_intensity": null, "raman_active": true, "kinetic_energy": "Mo 59%, O 35%"}, {"frequency_cm-1": 167, "symmetry": "Bu (⊥ b)", "relative_intensity": 4, "raman_active": false, "kinetic_energy": "Na 66%, O 27%"}, {"frequency_cm-1": 175, "symmetry": "Bg", "relative_intensity": null, "raman_active": true, "kinetic_energy": "O 91%"}, {"frequency_cm-1": 179, "symmetry": "Au (∥ b)", "relative_intensity": 1, "raman_active": false, "kinetic_energy": "O 49%, Na 46%"}, {"frequency_cm-1": 179, "symmetry": "Ag", "relative_intensity": null, "raman_active": true, "kinetic_energy": "Na 47%, O 46%"}, {"frequency_cm-1": 184, "symmetry": "Au (∥ b)", "relative_intensity": 0, "raman_active": false, "kinetic_energy": "O 88%"}, {"frequency_cm-1": 190, "symmetry": "Bg", "relative_intensity": null, "raman_active": true, "kinetic_energy": "Na 84%"}, {"frequency_cm-1": 194, "symmetry": "Ag", "relative_intensity": null, "raman_active": true, "kinetic_energy": "O 46%, Mo 28%, Na 26%"}, {"frequency_cm-1": 215, "symmetry": "Bu (⊥ b)", "relative_intensity": 0, "raman_active": false, "kinetic_energy": "O 95%"}, {"frequency_cm-1": 226, "symmetry": "Au (∥ b)", "relative_intensity": 0, "raman_active": false, "kinetic_energy": "O 95%"}, {"frequency_cm-1": 231, "symmetry": "Bu (⊥ b)", "relative_intensity": 1, "raman_active": false, "kinetic_energy": "O 78%, Na 19%"}, {"frequency_cm-1": 237, "symmetry": "Ag", "relative_intensity": null, "raman_active": true, "kinetic_energy": "O 67%, Mo 32%"}, {"frequency_cm-1": 263, "symmetry": "Bg", "relative_intensity": null, "raman_active": true, "kinetic_energy": "O 68%, Mo 23%"}, {"frequency_cm-1": 280, "symmetry": "Au (∥ b)", "relative_intensity": 4, "raman_active": false, "kinetic_energy": "O 63%, Al 20%, Mo 15%"}, {"frequency_cm-1": 290, "symmetry": "Bu (⊥ b)", "relative_intensity": 1, "raman_active": false, "kinetic_energy": "O 57%, Mo 24%, Al 18%"}, {"frequency_cm-1": 303, "symmetry": "Au (∥ b)", "relative_intensity": 0, "raman_active": false, "kinetic_energy": "O 73%"}, {"frequency_cm-1": 308, "symmetry": "Bu (⊥ b)", "relative_intensity": 2, "raman_active": false, "kinetic_energy": "O 75%"}, {"frequency_cm-1": 337, "symmetry": "Au (∥ b)", "relative_intensity": 13, "raman_active": false, "kinetic_energy": "O 86%"}, {"frequency_cm-1": 338, "symmetry": "Bg", "relative_intensity": null, "raman_active": true, "kinetic_energy": "O 76%, Mo 24%"}, {"frequency_cm-1": 342, "symmetry": "Bu (⊥ b)", "relative_intensity": 4, "raman_active": false, "kinetic_energy": "O 84%"}, {"frequency_cm-1": 352, "symmetry": "Ag", "relative_intensity": null, "raman_active": true, "kinetic_energy": "O 80%, Mo 20%"}, {"frequency_cm-1": 355, "symmetry": "Bu (⊥ b)", "relative_intensity": 43, "raman_active": false, "kinetic_energy": "O 67%, Al 22%"}, {"frequency_cm-1": 356, "symmetry": "Ag", "relative_intensity": null, "raman_active": true, "kinetic_energy": "O 84%, Mo 16%"}, {"frequency_cm-1": 362, "symmetry": "Bg", "relative_intensity": null, "raman_active": true, "kinetic_energy": "O 85%"}, {"frequency_cm-1": 368, "symmetry": "Au (∥ b)", "relative_intensity": 0, "raman_active": false, "kinetic_energy": "O 70%, Al 19%"}, {"frequency_cm-1": 378, "symmetry": "Au (∥ b)", "relative_intensity": 32, "raman_active": false, "kinetic_energy": "O 76%, Al 16%"}, {"frequency_cm-1": 383, "symmetry": "Ag", "relative_intensity": null, "raman_active": true, "kinetic_energy": "O 99%"}, {"frequency_cm-1": 384, "symmetry": "Bu (⊥ b)", "relative_intensity": 0, "raman_active": false, "kinetic_energy": "O 69%, Al 26%"}, {"frequency_cm-1": 386, "symmetry": "Bg", "relative_intensity": null, "raman_active": true, "kinetic_energy": "O 100%"}, {"frequency_cm-1": 392, "symmetry": "Ag", "relative_intensity": null, "raman_active": true, "kinetic_energy": "O 98%"}, {"frequency_cm-1": 393, "symmetry": "Au (∥ b)", "relative_intensity": 21, "raman_active": false, "kinetic_energy": "Al 78%"}, {"frequency_cm-1": 396, "symmetry": "Bu (⊥ b)", "relative_intensity": 13, "raman_active": false, "kinetic_energy": "Al 66%, O 17%, Mo 15%"}, {"frequency_cm-1": 397, "symmetry": "Bg", "relative_intensity": null, "raman_active": true, "kinetic_energy": "O 98%"}, {"frequency_cm-1": 423, "symmetry": "Ag", "relative_intensity": null, "raman_active": true, "kinetic_energy": "O 99%"}, {"frequency_cm-1": 428, "symmetry": "Bg", "relative_intensity": null, "raman_active": true, "kinetic_energy": "O 98%"}, {"frequency_cm-1": 472, "symmetry": "Bu (⊥ b)", "relative_intensity": 23, "raman_active": false, "kinetic_energy": "Al 56%, O 36%"}, {"frequency_cm-1": 474, "symmetry": "Au (∥ b)", "relative_intensity": 10, "raman_active": false, "kinetic_energy": "Al 50%, O 42%"}, {"frequency_cm-1": 511, "symmetry": "Bu (⊥ b)", "relative_intensity": 40, "raman_active": false, "kinetic_energy": "Al 53%, O 46%"}, {"frequency_cm-1": 558, "symmetry": "Au (∥ b)", "relative_intensity": 2, "raman_active": false, "kinetic_energy": "Al 57%, O 43%"}, {"frequency_cm-1": 775, "symmetry": "Bg", "relative_intensity": null, "raman_active": true, "kinetic_energy": "O 80%, Mo 20%", "motion": "stretches Mo–O"}, {"frequency_cm-1": 777, "symmetry": "Ag", "relative_intensity": null, "raman_active": true, "kinetic_energy": "O 80%, Mo 20%", "motion": "stretches Mo–O"}, {"frequency_cm-1": 811, "symmetry": "Bu (⊥ b)", "relative_intensity": 74, "raman_active": false, "kinetic_energy": "O 81%, Mo 19%", "motion": "stretches Mo–O"}, {"frequency_cm-1": 814, "symmetry": "Au (∥ b)", "relative_intensity": 48, "raman_active": false, "kinetic_energy": "O 81%, Mo 18%", "motion": "stretches Mo–O"}, {"frequency_cm-1": 818, "symmetry": "Ag", "relative_intensity": null, "raman_active": true, "kinetic_energy": "O 81%, Mo 19%", "motion": "stretches Mo–O"}, {"frequency_cm-1": 818, "symmetry": "Bg", "relative_intensity": null, "raman_active": true, "kinetic_energy": "O 81%, Mo 19%", "motion": "stretches Mo–O"}, {"frequency_cm-1": 864, "symmetry": "Au (∥ b)", "relative_intensity": 59, "raman_active": false, "kinetic_energy": "O 85%, Mo 15%", "motion": "stretches Mo–O"}, {"frequency_cm-1": 865, "symmetry": "Bu (⊥ b)", "relative_intensity": 61, "raman_active": false, "kinetic_energy": "O 85%, Mo 15%", "motion": "stretches Mo–O"}, {"frequency_cm-1": 895, "symmetry": "Bu (⊥ b)", "relative_intensity": 100, "raman_active": false, "kinetic_energy": "O 83%, Mo 17%", "motion": "stretches Mo–O"}, {"frequency_cm-1": 950, "symmetry": "Ag", "relative_intensity": null, "raman_active": true, "kinetic_energy": "O 82%, Mo 18%", "motion": "stretches Mo–O"}, {"frequency_cm-1": 952, "symmetry": "Au (∥ b)", "relative_intensity": 3, "raman_active": false, "kinetic_energy": "O 83%, Mo 17%", "motion": "stretches Mo–O"}, {"frequency_cm-1": 982, "symmetry": "Bg", "relative_intensity": null, "raman_active": true, "kinetic_energy": "O 84%, Mo 16%", "motion": "stretches Mo–O"}, {"frequency_cm-1": 985, "symmetry": "Bu (⊥ b)", "relative_intensity": 0, "raman_active": false, "kinetic_energy": "O 96%", "motion": "stretches Mo–O"}, {"frequency_cm-1": 987, "symmetry": "Ag", "relative_intensity": null, "raman_active": true, "kinetic_energy": "O 98%", "motion": "stretches Mo–O"}, {"frequency_cm-1": 988, "symmetry": "Bg", "relative_intensity": null, "raman_active": true, "kinetic_energy": "O 97%", "motion": "stretches Mo–O"}, {"frequency_cm-1": 990, "symmetry": "Au (∥ b)", "relative_intensity": 9, "raman_active": false, "kinetic_energy": "O 93%", "motion": "stretches Mo–O"}]}, "ground_state": {"method": "r²SCAN", "program": "dft", "energy_above_hull_meV_per_atom": 0, "magnetic_order": "none"}, "notes_on_the_results": {"notes": ["The Born charges, as means over directions and each element's atoms, are 1.19 for Na, 4.21 for Al, 3.98 for Mo and −1.67 for O. A line's dipole needn't follow from the mean Born charges, since their principal values run from −3.53 to −0.60 for O."]}, "run_times": {"this_property": ["r²SCAN DFPT Γ-point phonons, permittivity and Born charges with their ground state (24 atoms, 30 k-points, further k-points of its own for the field's response): 43 s on 16 vCPUs (AMD EPYC)."]}}